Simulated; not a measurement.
{"formula": "Mo3Pt", "space_group": "Pm-3n", "property": "surface energy and work function", "of": {"face": "(1 0 0)", "terminations": ["Mo2Pt, with Mo at 1.25 Å beneath it as cut", "Mo, with Mo2Pt at 1.25 Å beneath it as cut"]}, "method": {"name": "r²SCAN on a slab", "program": "dft", "known_error": "In our r²SCAN tests, work functions were 0.2 eV too low on average and up to 0.7 (37 faces of 16 crystals), and five elements' mean surface energies within 21% of measurement; compounds' are untested."}, "notes": ["The surface stress is rough: in our test on one face of a metal, it went from 0.8 to 1.9 N/m with the mesh and the thickness.", "The cut breaks 36.2 Mo–Mo (2.49 to 3.05 Å) and 24.1 Mo–Pt (2.79 Å) bonds per nm², for the two new faces together.", "The slab's two sides differ, so its energy and stress are their means, and any pair of numbers is in the order of the terminations.", "The slab is bare and stoichiometric. A learned potential (PET-OMat) chose its cut and starting positions, from which r²SCAN relaxed it, with its middle held. A reconstruction may have been missed, and no other thickness was tried.", "The values leave out spin–orbit coupling."], "caution": "Some of these results are doubtful; see the notes after them.", "values": {"mean_surface_energy_J_per_m2": 2.89, "work_function_eV": [4.9, 4.1], "mean_tensile_surface_stress_averaged_over_directions_N_per_m": 2.6, "outer_atoms_move_out_from_slab_middle_A": [{"Mo": -0.19, "Pt": -0.01}, {"Mo": -0.17}]}, "structure": {"cell": {"a": 4.985}, "sites": [["Mo", "6c", 0.25, 0, 0.5], ["Pt", "2a", 0, 0, 0]], "relaxed_in": "r²SCAN", "starting_structure": "a calculated one from the Materials Project", "slab": {"atoms": 24, "thickness_A": 15.0, "surface_cell": {"a": 4.98, "b": 4.98, "gamma": 90.0}}}, "ground_state": {"method": "r²SCAN", "program": "dft", "energy_above_hull_meV_per_atom": 70, "magnetic_order": "none"}, "notes_on_the_results": {"notes": ["The final run, on a finer mesh than the relaxation's, leaves forces of up to 0.08 eV/Å, so the moves are rough.", "Another cut of this face gives 2.92 J/m².", "The remaining notes are on the crystal's structure and ground state.", "Learned potentials relaxed some other structures of this formula and put them higher, and DFT didn't calculate them, so one may still be lower."]}, "run_times": {"this_property": ["The learned potential PET-OMat, first guess at the structure, which DFT may not use (8 atoms): 12 s on 4 vCPUs (Intel Xeon).", "The learned potential PET-OMat, screening and relaxations of candidate slabs, 3 runs (at most 112 atoms): from 45 s (1 face) to 2.2 min (8 faces) on 16 vCPUs (Intel Xeon), summing to 3.7 min.", "r²SCAN relaxation in a fixed cell, 7 runs (cell with vacuum): from 2.7 min (32 atoms, 36 k-points, 7 steps) to 31 min (64 atoms, 18 k-points, 9 steps) on 16 vCPUs, summing to 73 min.", "r²SCAN single point, 10 runs: from 28 s (16 atoms, 832 k-points) to 8.3 min (64 atoms, 40 k-points, cell with vacuum) on 16 vCPUs (AMD EPYC), summing to 23 min.", "r²SCAN single point, 3 runs (8 atoms): from 14 s (1,573 k-points) to 47 s (1,672 k-points) on 4 vCPUs (AMD EPYC), summing to 1.7 min.", "Together these used 26 vCPU-hours.", "These runs were for 7 cuts of its faces together."]}}